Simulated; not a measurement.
{"material": "amorphous Zr₅₄Nb₄₆", "nominal_atomic_percent": {"Nb": 46.0, "Zr": 54.0}, "how_its_cells_were_made": "The learned potential PET-MAD-S 1.6 cooled 6 melts of about 100 atoms (starting temperature 2000 to 2200 K) at 16 to 150 K/ps, with its pressure corrected to DFT's, to 45% of their starting temperature, and then to 300 K in a few ps. VASP, in r²SCAN at one k-point, without spin, then relaxed each glass's atoms and volume at 0 K. So fast a quench leaves more disorder than a real glass has, and the composition may really crystallise or unmix.", "cells": 6, "density": {"method": "The volume that VASP's r²SCAN gave after the learned potential's quench.", "known_error": "Against 31 measured amorphous metals it was 3% high on average, and its root-mean-square error in a change was 9%.", "g_per_cm3": 7.29}, "resistivity": {"method": "Calculated by the Kubo–Greenwood formula, in r²SCAN without spin, by our plane-wave PAW DFT code, at 500 eV on a shifted 3×3×3 mesh. The formula's delta function is broadened to a half-width of 0.1 eV at 1/e of its height. The cells' conductivities are averaged over the axes and then over the cells. The structure is VASP's relaxed one, with no thermal motion, so the temperature enters only by the Fermi function. Spin–orbit coupling, localisation beyond the cell, and a real sample's impurities, voids and surfaces are left out.", "known_error": "It narrowly missed our bar on 93 measured amorphous metals with under 40% of Mn, Fe and Co. It was about 10% low on average, and the root-mean-square error of the logarithm was 26% (32% among films), against 53% for one constant. By a split made afterwards, the 71 that are based on transition metals give 21% against 28%, with 83% of clearly different pairs in the right order, where our bar is 85%. All ten that measure over 300 µΩ cm came out at 0.4 to 0.7 of that. Only one of the 93 held nitrogen, and none was a boride or phosphide of an early transition metal.", "numerical_tests": "In tests on other cells, a 4×4×4 mesh moved seven resistivities by −2 to +7%. In PBEsol, 200 atoms moved three glasses' by about 1%, and raised a better conductor's by 19%. Our own sum on VASP's matrix elements agreed within 3% in three cells, in r²SCAN and PBEsol.", "cautions": ["Some of these results are doubtful; see the notes after them."], "at_300_k_microohm_cm": 127.0, "its_standard_error_over_the_cells": 2.0, "by_cell_microohm_cm": {"1": 123.0, "2": 125.0, "3": 132.0, "4": 133.0, "5": 122.0, "6": 126.0}, "at_other_broadenings_microohm_cm": {"0.05 eV": 129.0, "0.2 eV": 124.0, "0.4 eV": 120.0}, "notes_on_the_results": {"cautions": ["In cells 3 and 5, Bragg reflections are stronger than in most of our glasses, and such partial order can lower the resistivity.", "In cells 3 and 4, the program found no broadening at which the conductivity is level at 300 K.", "Among the checked alloys that were calculated at 100 to 200 µΩ cm, one constant did as well as this method (22%), so a small difference from another such alloy may not be real."]}}, "thermal_conductivity": {"method": "The electrons' part is from the same Kubo–Greenwood sums, in r²SCAN without spin, by our plane-wave PAW DFT code. The vibrations' part is by the harmonic theory of Allen and Feldman, in r²SCAN without spin, by our plane-wave PAW DFT code. That relaxed the atoms of cells 1 and 2 again, and found the force constants by perturbation theory, at 500 eV and Γ with the levels smeared by 0.2 eV. They were interpolated to 4×4×4 wavevectors, and the theory's delta function was given a standard deviation of 0.45 to 0.46 meV. The structure is frozen at every temperature. Anharmonicity and the long free paths of sound waves are left out.", "known_error": "It failed our check on 17 totals from laboratories, with a root-mean-square error of the logarithm of 44%, against 42% for a guess from one resistivity for all. Without one paper's three Fe–Sn films, whose values are indirect, those are 27 and 39%. By a split made afterwards, the seven non-magnetic ones, all bulk glasses of Zr or Pd, give 9 and 15%, but are too few to judge by. The electrons' part has the resistivity's error. In five non-magnetic glasses the vibrations' part was 0.4 to 0.8 of what the measured total leaves after the Wiedemann–Franz law. Only room temperature was compared.", "cautions": ["Some of these results are doubtful; see the notes after them."], "total_at_300_k_w_per_m_k": 6.5, "electrons_part_at_300_k_w_per_m_k": 5.81, "their_lorenz_number_v2_per_k2": 2.45e-08, "vibrations_part_at_300_k_w_per_m_k": 0.69, "total_by_temperature_w_per_m_k": {"100 K": 2.49, "150 K": 3.53, "200 K": 4.53, "250 K": 5.51, "300 K": 6.5, "400 K": 8.47, "500 K": 10.5, "600 K": 12.5}, "notes_on_the_results": {"cautions": ["In cell 1, some interpolated modes away from Γ are imaginary, and are left out."]}}, "thermopower": {"method": "The same Kubo–Greenwood sums, in r²SCAN without spin, by our plane-wave PAW DFT code.", "known_error": "It isn't converged in the mesh or the broadening, and halving or doubling that flipped its sign in about a third of 270 alloys. In three papers' nine glasses, eight of them based on Ca or Ga, its sign was right, and its root-mean-square error was 4 µV/K, against 6 for guessing zero. It didn't follow their changes with composition.", "at_300_k_microvolt_per_k": 4.4, "its_standard_error_over_the_cells": 0.8, "at_other_broadenings_microvolt_per_k": {"0.05 eV": 4.2, "0.2 eV": 3.2}}, "density_of_states": {"method": "Our sums over the same levels, in r²SCAN without spin, by our plane-wave PAW DFT code, each broadened by exp(−x²/s²) with s = 0.15 eV, and counting both spins.", "known_error": "It wasn't checked against measurements. A measured Sommerfeld coefficient is larger than the bare one, by the electrons' coupling to vibrations and spins.", "at_the_fermi_level_per_ev_and_atom": 1.1, "bare_sommerfeld_coefficient_mj_per_k2_and_mole_of_atoms": 2.5, "by_depth_below_the_fermi_level_per_ev_and_atom": {"0.5 eV": 1.38, "1 eV": 1.53, "1.5 eV": 1.37, "2 eV": 0.9, "2.5 eV": 1.02, "3 eV": 1.29, "3.5 eV": 0.42, "4 eV": 0.22, "4.5 eV": 0.1, "5 eV": 0.09, "5.5 eV": 0.07, "6 eV": 0.01, "6.5 eV": 0.0, "7 eV": 0.0, "7.5 eV": 0.0, "8 eV": 0.0}}, "thermodynamics": {"method": "Our harmonic sums over the modes of cells 1 and 2, in r²SCAN without spin, by our plane-wave PAW DFT code, at constant volume and with no part for electrons or spins.", "known_error": "They weren't checked against measurements. They leave out anharmonicity, expansion, the glass transition and the configurational entropy.", "heat_capacity_j_per_g_k": {"100 K": 0.197, "150 K": 0.233, "200 K": 0.249, "250 K": 0.256, "300 K": 0.261, "400 K": 0.265, "500 K": 0.267, "600 K": 0.268}, "vibrational_entropy_at_300_k_j_per_k_and_mole_of_atoms": 38.7, "zero_point_energy_mev_per_atom": 25.1}, "notes_on_the_results": {"remarks": ["3 of the 6 melts showed Bragg peaks at first, and ended amorphous only when cooled again, faster."]}, "run_times": ["r²SCAN ground state and Kubo–Greenwood sums in our DFT code, 6 runs (100 atoms): 370 to 441 s each on 16 vCPUs (AMD EPYC).", "r²SCAN relaxation, perturbation theory and Allen–Feldman sums in our DFT code, 2 runs (100 atoms): 3,541 to 3,878 s each on 16 vCPUs (AMD EPYC)."]}